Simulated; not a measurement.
{"formula": "CuPuBr5", "space_group": "C2/c", "property": "effective masses", "method": {"name": "r²SCAN+rVV10 without spin–orbit coupling or phonons, as the bare bands' conductivity masses, averaged over each edge's carriers at 300 K", "program": "The DFT code and BoltzTraP2 26.3.1", "known_error": "Our tests don't cover masses that fail their checks, or that are from a gap under 0.1 eV."}, "notes": ["In reality an actinide's 5f bands are much changed by spin–orbit coupling and by correlation, which are left out, so the figures for any edge that is made of them are only a rough guide.", "The remaining notes are on the crystal's structure and ground state.", "r²SCAN binds monovalent Cu in halides too weakly against divalent Cu and the metal, by 0.3 to 0.5 eV for each Cu atom in our tests against measurement. So it makes the real CuCl, CuBr and CuI unstable, and halides with less Cu too stable.", "A partly filled 5f shell has several states in r²SCAN, and a calculation can end in one that is up to 0.1 eV per atom above the lowest, with another gap and another ranking of the magnetic orders.", "r²SCAN puts the filled 5f levels of plutonium too high and the empty ones too low, so the real gap may be much wider than r²SCAN's, as it was by 1.5 to 2 eV in our tests of three dioxides.", "The ground state's two gaps alone don't show whether spin–orbit coupling has inverted the bands.", "r²SCAN+rVV10 can choose the wrong magnetic order, or give one to a crystal that really has none."], "caution": "Some of these results are doubtful; see the notes after them.", "structure": {"cell": {"a": 10.707, "b": 9.354, "c": 10.42, "beta": 117.56}, "sites": [["Cu", "4e", 0, 0.145, 0.25], ["Pu", "4c", 0.25, 0.25, 0], ["Br", "4e", 0, 0.6736, 0.25], ["Br", "8f", 0.1135, 0.3144, 0.1609], ["Br", "8f", 0.1643, 0.0327, 0.4694]], "relaxed_in": "r²SCAN+rVV10", "starting_structure": "a calculated one from the Alexandria database"}, "values": {"electron_mass_mₑ": null, "hole_mass_mₑ": null}, "ground_state": {"method": "r²SCAN+rVV10", "program": "dft", "energy_above_hull_meV_per_atom": 89, "magnetic_order": "ferromagnetic"}, "notes_on_the_results": {"notes": ["Carrier masses, by BoltzTraP2 on the DFT code's bands in r²SCAN+rVV10 without spin–orbit coupling, whose gap is 0.07 eV. They are averaged over the carriers in all of a band edge's valleys at 300 K, with one relaxation time. Below, k is in the reciprocal axes of the conventional cell. The figures in these notes are only a guide, and aren't given as values.", "Electrons, whose edge lies at the zone-boundary point k = (1, 0, 0): 1.55 mₑ at 7° from [10−1], 6.80 along b and 18.6 at 9° from [101], with a harmonic mean of 3.54. Their density-of-states mass, that of one band with both spins which would hold as many carriers as all their valleys do, is 3.38 mₑ. At the edge's own wavevector, the next band of its spin lies 0.21 eV higher. Among the states within 0.1 eV of the edge, that vertical distance falls to zero. The other spin's edge lies about 1.77 eV higher.", "Holes, whose edge lies at a point near k = (0.6, 0, 0.07): 2.90 mₑ at 17° from a, 4.33 along b and 5.40 at 17° from the normal to the ab plane, with a harmonic mean of 3.94. Their density-of-states mass, that of one band with both spins which would hold as many carriers as all their valleys do, is 2.83 mₑ. At the edge's own wavevector, the next band of its spin lies 0.16 eV lower. Among the states within 0.1 eV of the edge, that vertical distance falls to zero. The other spin's edge lies about 0.34 eV lower.", "With a gap under 0.1 eV the masses are unsure, since a slight error in the levels could close it, or change a light mass greatly.", "The remaining notes are on the crystal's structure and ground state.", "The ground state's moments on plutonium are the spins alone, without the orbital moments that spin–orbit coupling brings. The real moments on plutonium, and their order, may be quite different, or they may vanish."]}, "run_times": {"this_property": ["r²SCAN+rVV10 single point with band energies, 7 runs (14 atoms, 192 k-points, spin-polarised): from 11 min (bands at 42 k-points) to 23 min (bands at 320 k-points) on 16 vCPUs (Intel Xeon), summing to 1.9 h.", "BoltzTraP2, band interpolation and Boltzmann transport (14 atoms, 15 bands, 589 irreducible k-points): 20 s on 4 vCPUs (AMD EPYC).", "Together these used 30 vCPU-hours."]}}